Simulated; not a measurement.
{"formula": "Ca(NH2SO3)2·4H2O", "space_group": "C2/c", "property": "electric field gradients and quadrupole couplings", "method": {"name": "r²SCAN+rVV10", "program": "dft", "known_error": "In our tests on 74 crystals, 83 quadrupole couplings of various elements lay typically 10% from the measured ones, and within 25% four times in five, though small ones can be far off."}, "notes": ["The gradients are for atoms at rest. Vzz is the tensor's principal value of largest size. A coupling is the size of eQVzz/h, for the isotope's tabulated quadrupole moment Q (Stone, IAEA, INDC(NDS)-0833, 2021). A site's number counts its element's sites in the structure's order.", "Our tests had no ²H, and no ¹⁴N in a molecule. Where water or a CH₃, NH₃ or NH₄ group turns, a measured coupling is an average, and can be far smaller.", "The remaining notes are on the crystal's structure and ground state.", "The gap in r²SCAN+rVV10 is typically 20 to 30% too narrow, by our tests."], "caution": "Some of these results are doubtful; see the notes after them.", "values": {"sites": {"Ca": {"Vzz_1e21_V_per_m2": -1.23, "asymmetry": 0.04, "isotope": "43Ca", "quadrupole_coupling_size_MHz": 1.21, "highest_NQR_line_MHz": 0.259}, "N": {"Vzz_1e21_V_per_m2": -9.64, "asymmetry": 0.44, "Vzz_axis": "at 72° to the line to its nearest atom, an H", "isotope": "14N", "quadrupole_coupling_size_MHz": 4.77, "highest_NQR_line_MHz": 4.1}, "H1": {"Vzz_1e21_V_per_m2": 3.62, "asymmetry": 0.11, "isotope": "2H", "quadrupole_coupling_size_MHz": 0.25, "highest_NQR_line_MHz": 0.195}, "H2": {"Vzz_1e21_V_per_m2": 3.62, "asymmetry": 0.11, "isotope": "2H", "quadrupole_coupling_size_MHz": 0.25, "highest_NQR_line_MHz": 0.194}, "H3": {"Vzz_1e21_V_per_m2": 3.47, "asymmetry": 0.12, "isotope": "2H", "quadrupole_coupling_size_MHz": 0.24, "highest_NQR_line_MHz": 0.187}, "H4": {"Vzz_1e21_V_per_m2": 3.24, "asymmetry": 0.17, "isotope": "2H", "quadrupole_coupling_size_MHz": 0.224, "highest_NQR_line_MHz": 0.178}, "H5": {"Vzz_1e21_V_per_m2": 3.28, "asymmetry": 0.19, "isotope": "2H", "quadrupole_coupling_size_MHz": 0.226, "highest_NQR_line_MHz": 0.18}, "H6": {"Vzz_1e21_V_per_m2": 3.93, "asymmetry": 0.1, "isotope": "2H", "quadrupole_coupling_size_MHz": 0.272, "highest_NQR_line_MHz": 0.211}, "S": {"Vzz_1e21_V_per_m2": 0.83, "asymmetry": 0.9, "isotope": "33S", "quadrupole_coupling_size_MHz": 1.39, "highest_NQR_line_MHz": 0.78}, "O1": {"Vzz_1e21_V_per_m2": -13.3, "asymmetry": 0.79, "isotope": "17O", "quadrupole_coupling_size_MHz": 8.21, "highest_NQR_line_MHz": 2.25}, "O2": {"Vzz_1e21_V_per_m2": -13.3, "asymmetry": 0.86, "isotope": "17O", "quadrupole_coupling_size_MHz": 8.25, "highest_NQR_line_MHz": 2.23}, "O3": {"Vzz_1e21_V_per_m2": 13.2, "asymmetry": 0.17, "isotope": "17O", "quadrupole_coupling_size_MHz": 8.15, "highest_NQR_line_MHz": 2.43}, "O4": {"Vzz_1e21_V_per_m2": 13.0, "asymmetry": 0.18, "isotope": "17O", "quadrupole_coupling_size_MHz": 8.04, "highest_NQR_line_MHz": 2.4}, "O5": {"Vzz_1e21_V_per_m2": 13.0, "asymmetry": 0.09, "isotope": "17O", "quadrupole_coupling_size_MHz": 8.05, "highest_NQR_line_MHz": 2.41}}}, "structure": {"cell": {"a": 11.687, "b": 7.492, "c": 11.261, "beta": 99.22}, "sites": [["Ca", "4e", 0, 0.0654, 0.25], ["N", "8f", 0.138, 0.3963, 0.7908], ["H", "8f", 0.0491, 0.3136, 0.4635], ["H", "8f", 0.0718, 0.3733, 0.101], ["H", "8f", 0.0853, 0.1214, 0.9932], ["H", "8f", 0.1408, 0.3094, 0.861], ["H", "8f", 0.1691, 0.4783, 0.3106], ["H", "8f", 0.1909, 0.0169, 0.9542], ["S", "8f", 0.1866, 0.3033, 0.6798], ["O", "8f", 0.02, 0.2702, 0.0889], ["O", "8f", 0.1179, 0.0754, 0.9245], ["O", "8f", 0.1252, 0.1334, 0.6602], ["O", "8f", 0.1582, 0.4275, 0.5773], ["O", "8f", 0.1874, 0.226, 0.2945]], "relaxed_in": "r²SCAN+rVV10", "starting_structure": "a calculated one from the Materials Project"}, "ground_state": {"method": "r²SCAN+rVV10", "program": "dft", "energy_above_hull_meV_per_atom": 65, "magnetic_order": "none"}, "notes_on_the_results": {"notes": ["By Löwdin's projections, N's p orbital along the axis of Vzz holds 1.79 electrons, and the two across it 1.30 each on average. These counts move charge from anions to cations, so they compare only between sites with like neighbours, and to about 0.03 electron. In our tests such counts followed large changes of a gradient, but not always those of about 10%.", "Where the asymmetry is near 1, Vzz's sign and axis say little."]}, "run_times": {"this_property": ["r²SCAN+rVV10 single point with electric field gradients (54 atoms, 96 k-points): 21 s on 16 vCPUs (AMD EPYC).", "r²SCAN+rVV10 single point (54 atoms, 96 k-points): 27 s on 16 vCPUs (AMD EPYC).", "Together these used 13 vCPU-minutes."]}}